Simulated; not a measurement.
{"formula": "Sc6AuGa5", "space_group": "Cmmm", "property": "electric field gradients and quadrupole couplings", "method": {"name": "r²SCAN", "program": "dft", "known_error": "These runs use's own PAW data, which differ from the ground state's."}, "notes": ["The gradients are for atoms at rest. Vzz is the tensor's principal value of largest size. A coupling is the size of eQVzz/h, for the isotope's tabulated quadrupole moment Q (Stone, IAEA, INDC(NDS)-0833, 2021). A site's number counts its element's sites in the structure's order.", "Spin–orbit coupling is left out, which can move the gradients at and beside Au. In our tests it moved some heavy elements' by next to nothing, and Bi's in Bi₂Se₃ by over half."], "caution": "Some of these results are doubtful; see the notes after them.", "structure": {"cell": {"a": 4.726, "b": 14.188, "c": 6.758}, "sites": [["Sc", "4k", 0, 0, 0.2527], ["Sc", "8n", 0, 0.3329, 0.2505], ["Au", "2b", 0.5, 0, 0], ["Ga", "2c", 0.5, 0, 0.5], ["Ga", "4i", 0, 0.1646, 0], ["Ga", "4j", 0, 0.1671, 0.5]], "relaxed_in": "r²SCAN", "starting_structure": "a calculated one from the Alexandria database"}, "values": {"sites": {"Sc1": {"Vzz_1e21_V_per_m2": -1.03, "asymmetry": 0.78, "isotope": "45Sc", "quadrupole_coupling_size_MHz": 5.47, "highest_NQR_line_MHz": 1.1}, "Sc2": {"Vzz_1e21_V_per_m2": -0.96, "asymmetry": 0.01, "isotope": "45Sc", "quadrupole_coupling_size_MHz": 5.09, "highest_NQR_line_MHz": 1.09}, "Au": {"Vzz_1e21_V_per_m2": 1.02, "asymmetry": 0.89, "Vzz_axis": "along b", "isotope": "197Au", "quadrupole_coupling_size_MHz": 13.4, "highest_NQR_line_MHz": 7.56}, "Ga1": {"Vzz_1e21_V_per_m2": -2.8, "asymmetry": 0.28, "isotope": "69Ga", "quadrupole_coupling_size_MHz": 11.6, "highest_NQR_line_MHz": 5.86}, "Ga2": {"Vzz_1e21_V_per_m2": 0.68, "asymmetry": 0.01, "isotope": "69Ga", "quadrupole_coupling_size_MHz": 2.81, "highest_NQR_line_MHz": 1.4}, "Ga3": {"Vzz_1e21_V_per_m2": -0.49, "asymmetry": 0.51, "isotope": "69Ga", "quadrupole_coupling_size_MHz": 2.04, "highest_NQR_line_MHz": 1.06}}}, "ground_state": {"method": "r²SCAN", "program": "dft", "energy_above_hull_meV_per_atom": 48, "magnetic_order": "none"}, "notes_on_the_results": {"notes": ["At Au, a coarser mesh of k-points changes the gradient by 11%.", "By Löwdin's projections in the DFT code, Au's d orbitals hold 9.58 electrons, and dxy + dx²−y² − (dxz + dyz)/2 − dz² is +0.01, with z along the axis of Vzz. These counts move charge from anions to cations, so they compare only between sites with like neighbours, and to about 0.03 electron. A positive imbalance makes Vzz more positive, but uneven p orbitals, which aren't counted, often outweigh it.", "The gradient at Au is less sure than the known error says. Those of linear gold(I) were 11 to 38% too small, and those of square-planar gold(III) up to 1.9 mm/s off, most of all where the measured one is near zero.", "At Sc1, Sc2, Ga1, Ga2 and Ga3, a coarser mesh of k-points may change the gradient by up to a quarter, or by 0.04 × 10²¹ V/m² where it is small.", "Where the asymmetry is near 1, Vzz's sign and axis say little."]}, "run_times": {"this_property": ["r²SCAN single point with electric field gradients (12 atoms, 900 k-points): 65 s on 4 vCPUs (Intel Xeon).", "r²SCAN single point with electric field gradients on a coarser k-mesh as a check (12 atoms, 384 k-points): 29 s on 4 vCPUs (Intel Xeon).", "r²SCAN single point (12 atoms, 384 k-points): 54 s on 4 vCPUs (AMD EPYC).", "Together these used 9.9 vCPU-minutes."]}}